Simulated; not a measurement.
{"formula": "CsAmI3", "space_group": "Cmcm", "property": "refractive index and optical absorption", "method": {"name": "r²SCAN+rVV10 by independent particles, moved to HSE06's gap, without excitons, local fields, phonons or spin–orbit coupling", "program": "dft", "known_error": "In our test on PbTe, whose gap spin–orbit coupling nearly closes, this method falsely made it a solar cell of 28% efficiency."}, "notes": ["Spin–orbit coupling, which is left out, may change the gap and this spectrum.", "The onsets share the error of HSE06's gap. We have no test on such magnets, and in our tests on four magnetic dioxides of actinides HSE06 missed the measured gap by 0.3 eV on average.", "Coordinates of k are in the reciprocal axes of the conventional cell.", "The remaining notes are on the crystal's structure and ground state.", "Nearly all the compounds of Am from which the hull is built are copies of like elements' compounds, so a missing competing phase is likelier than usual.", "In our tests against measurement, r²SCAN bound trivalent americium too weakly, by about 0.8 eV for each Am atom, and tetravalent by 0.4. So it can make americium divalent where it really isn't.", "r²SCAN puts the filled 5f levels of americium too high and the empty ones too low, so the real gap may be much wider than r²SCAN's, as it was by 1.5 to 2 eV in our tests of three dioxides.", "The ground state's two gaps alone don't show whether spin–orbit coupling has inverted the bands.", "With spin–orbit coupling a gap in r²SCAN+rVV10 is usually too narrow, unless the bands are inverted, so it needn't be nearer the real one than the gap without.", "r²SCAN+rVV10 can choose the wrong magnetic order, or give one to a crystal that really has none."], "caution": "Some of these results are doubtful; see the notes after them.", "values": {"refractive_index_at_long_wavelengths": 1.97, "electronic_permittivity": 3.9, "refractive_index_at_589_nm": 2.2, "refractive_index_at_589_nm_by_polarisation": {"along a": 2.44, "along b": 2.04, "along c": 2.1}, "birefringence_at_long_wavelengths": 0.085, "birefringence_at_589_nm": 0.402, "abbe_number": null, "onset_of_direct_absorption_at_1_per_μm_eV": 2.14, "onset_above_band_gap_eV": 0.07, "onset_of_direct_absorption_at_10_per_μm_eV": 3.2, "direct_absorption_at_589_nm_per_μm": 0.3, "efficiency_of_an_ideal_solar_cell_0.5_μm_thick_by_direct_absorption_percent": 19.0}, "structure": {"cell": {"a": 4.711, "b": 15.523, "c": 12.336}, "sites": [["Cs", "4c", 0, 0.2521, 0.25], ["Am", "4a", 0, 0, 0], ["I", "4c", 0, 0.9468, 0.25], ["I", "8f", 0, 0.3612, 0.5445]], "relaxed_in": "r²SCAN+rVV10", "starting_structure": "a guess, made by putting other elements into another crystal's structure, with its cell estimated from like compounds, by learned potentials and a fit to DFT's volumes"}, "ground_state": {"method": "r²SCAN+rVV10", "program": "dft", "energy_above_hull_meV_per_atom": 6, "magnetic_order": "ferromagnetic", "kind_of_order_is_decided_in_this_method": false}, "notes_on_the_results": {"notes": ["Spin–orbit coupling takes much of r²SCAN+rVV10's gap, so this spectrum, which lacks it, may be far from the real one.", "Every transition is moved up by 1.24 eV, which makes the least direct gap 2.10 eV, as in HSE06. The band gap in HSE06 is 2.07 eV, and without phonons nothing is absorbed between the two.", "The transition across r²SCAN+rVV10's least direct gap, at the zone-boundary point k = (0, 1, 0), is weak: its Kane energy 2|p|²/m is 0.34 eV, as a mean over polarisations (1.0 along a, 0.00 along b and 0.00 along c). That is summed over the 2 transitions within about 0.03 eV of the lowest. No transition at that point up to 3.0 eV higher has a mean Kane energy of 1 eV.", "Some polarisation reaches 1 per μm at 2.11 eV, and at 2.71 eV all of them do, a spread of 0.60 eV. By axis, it is first reached at 2.11 eV along a, 2.29 eV along b and 2.71 eV along c.", "Up to 9 eV, the mean ε₂, smoothed by 0.1 eV, has peaks of 1.1 at 2.5 eV, 1.7 at 3.4 eV and 6.3 at 8.1 eV.", "Light of 589 nm lies above the direct gap, so the index there is the real part of a complex one, which we haven't tested and which can change fast with the wavelength. The mean index doesn't rise from 656 nm to 486, where it is 2.09 and 2.06, so it has no Abbe number.", "Sunlight (AM1.5G) offers 13.1 mA/cm² above the band gap of 2.07 eV, of which a film 500 nm thick on a mirror, with no reflection at its front, absorbs 11.7. With only the radiative loss of a perfect absorber with that gap, a film's efficiency would be 19.0%. That is as uncertain as the absorption near the edge.", "The shift exceeds the gap that it corrects, so the strength of the absorption near the edge is uncertain. Where that absorption is strong, the index is uncertain too, even at long wavelengths. In a magnet one shift for all transitions is crude, and those within an ion's own shell, which colour many such crystals, are missing. With Am, spin–orbit coupling could lower the edge by anything from almost nothing to about 1.2 eV, and no value from this spectrum is corrected for that. If p, d or f levels of Am and I form a band edge, spin–orbit coupling mixes them, which can brighten a weak or forbidden transition, though not one that parity forbids, and can shrink the spread between polarisations. r²SCAN+rVV10 misplaces the f levels of Am, so the transitions from or to them are unreliable.", "The remaining notes are on the crystal's structure and ground state.", "The magnetic order is undecided, since the lowest states are too close to rank with confidence.", "The gap depends on the order: in r²SCAN+rVV10 and on the same k-points, another state, with opposed spins and no net moment, has a gap that is 0.15 eV wider."]}, "run_times": {"this_property": ["HSE06 single point with band energies (10 atoms, 24 k-points, bands at 3 k-points, spin-polarised): 9.8 min on 16 vCPUs (Intel Xeon).", "r²SCAN+rVV10 single point with independent-particle optics, 2 runs (10 atoms, 96 k-points, spin-polarised): 49 s (1 k-point for the optics, 43 empty bands) and 12 min (98 empty bands, k·p interpolation between the k-points) on 16 vCPUs (Intel Xeon).", "Together these used 6.0 vCPU-hours."]}}